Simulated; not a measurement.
{"formula": "Sc2Mg2Rh", "space_group": "I4/mmm", "property": "Bader charges", "method": {"name": "r²SCAN, with Bader's analysis of the density", "program": "our DFT code", "known_error": "In our tests on over 100 crystals, our DFT code's and VASP's mean charges of an element differed by 0.01 e in the median, and by about 0.3 e at most, in perchlorates, where our DFT code's match a calculation with all the electrons."}, "notes": ["A Bader charge is not an oxidation state: in a salt it's usually smaller, and in an alloy it also counts how the atoms share the space.", "Our own script averages the atoms' charges, and gives any maximum of the density on a bond between two like atoms of a non-metal or metalloid to those atoms.", "Electrons between the atoms, as in an electride, count as an atom's unless the density has a maximum there."], "structure": {"cell": {"a": 3.21, "c": 19.958}, "sites": [["Sc", "4e", 0, 0, 0.4197], ["Mg", "4e", 0, 0, 0.197], ["Rh", "2a", 0, 0, 0]], "relaxed_in": "r²SCAN", "starting_structure": "a calculated one from the Alexandria database"}, "values": {"mean_charges_e": {"Sc": 1.34, "Mg": -0.23, "Rh": -2.22}, "mean_basin_volumes_Å3": {"Sc": 13.3, "Mg": 23.8, "Rh": 28.5}}, "ground_state": {"method": "r²SCAN", "program": "our DFT code", "energy_above_hull_meV_per_atom": 4, "magnetic_order": "none"}, "run_times": {"this_property": ["Our DFT code, r²SCAN single point with Bader charges (5 atoms, 1,125 k-points): 13 s on 4 vCPUs (AMD EPYC)."]}}